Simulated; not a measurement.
{"fragment": "SiIN(C(CH3)(NCH(CH3)2))(CH(CH3)2)", "formula": "SiC8H17N2I", "face": "δ-Ni₂Si(100)", "about": "Part of a network of reactions for the thermal atomic layer deposition of Ni2Si on itself. The slab was cut from the crystal at rev-vdW-DF2's lattice (a = 5.016, b = 3.715, c = 7.040 Å), and is 6.9 Å thick, with its lowest 44% of atoms held and Ni outermost. In rev-vdW-DF2 it had the lowest surface energy, by only 1 to 3%, of 57 endings of 9 low-index faces that aren't polar, each in its smallest cell, at chemical potentials midway between those of the film's equilibria with its two neighbouring solids. In rev-vdW-DF2's tests of this slab with Cl, CO and an adatom, a finer k-mesh than the energies' moved an energy of adsorption by up to 0.007 eV (0.5%), a wider cell (where the site was the same) by 0.009 eV (0.7%), and more held layers by 0.07 eV (5.0%), where the percentages are of those energies' mean size. The film is taken to be this form of the crystal, though it may grow in another, or be amorphous.", "method": "Plane-wave PAW DFT. rev-vdW-DF2 made the structures and vibrations, from starts that learned potentials proposed, and r²SCAN+rVV10, optB88-vdW and RPBE are single points on those structures. optB88-vdW is close kin to rev-vdW-DF2, so their agreement shows little, and RPBE has no dispersion, so it binds large fragments too weakly. A star marks what is adsorbed. Each fragment is alone in its cell on a clean face, where a film that grows is crowded and rough. Energies are electronic, with no zero-point energy unless they say so. The slab is Ni72Si36, with its lowest 48 atoms held, in a cell of 1.57 nm² by 25 Å, with a dipole correction. Its k-mesh is 2×2 shifted for structures and 2×2 shifted for energies, which are extrapolated from a Gaussian smearing of 0.2 eV. Each energy had a search for lower electronic states. rev-vdW-DF2's also tested for a magnet, and the other methods have spin only where it found one. Free molecules and solids were relaxed in rev-vdW-DF2 too, in cells and meshes of their own, and each method has one cutoff for them and the slab. Atoms count as bonded within 1.22 times the sum of their covalent radii plus 0.1 Å, and hollows of different stacking aren't told apart. Wavenumbers are with the slab held still, so by the reduced mass the stretch of a bond to one of its atoms is too low, by up to about half where that atom is much the lighter.", "search": "The learned potential PET-MAD relaxed 112 starts, which were made by docking it at random sites. It then tried 96 changes to the lowest. Another learned potential relaxed 144 more starts. DFT relaxed 4 of the proposed structures.", "known_errors": ["Against 9 binding energies of H, O and small molecules on Ru, Rh and Ir, derived from measurements, the mean absolute error was 0.33 eV (29% of the mean size) in rev-vdW-DF2, 0.49 (43%) in r²SCAN+rVV10, 0.33 (29%) in optB88-vdW and 0.29 (25%) in RPBE. In rev-vdW-DF2, all of them were too strong. RPBE's error is mostly that of NH₃ and two alkanes, which it binds too weakly or not at all. In rev-vdW-DF2, 7 differences between them of over 0.2 eV (0.61 on average) were 25% off, and 100% had the right sign. So rev-vdW-DF2 missed our pass mark (0.2 eV and 25%, with differences under 50% off and 85% right in sign). Trends between faces are barely tested. No measured case had a halogen, a precursor or a large ligand, or was on Mo or a compound.", "A random 75 early fragments were searched again, about three times as hard and from another seed. In rev-vdW-DF2 that found a state over 0.1 eV lower (3% of a mean formation energy) in 6 of them, by at most 0.8 eV. The larger ones among them had had about 50 to 65 starts on PET-MAD, where later ones have 112."], "first_starts_that_became_something_else_on_PET-MAD": {"SiN(C(CH3)(NCH(CH3)2))(CH(CH3)2)* + I*": 48, "[CH3][CH]([CH3])[N]1[C]2([CH3])[N]([CH]([CH3])[CH3])[Si]12[I]*": 13, "[CH3][CH]([CH3])[N]1[Si]2[N]([CH]([CH3])[CH3])[C]12[CH3]* + I*": 6, "cyclo[C(CH3)(NCH(CH3)2)N(CH(CH3)2)SiI]*": 2, "others": 4}, "formation_energy_eV": {"reaction": "8 CH4(g) + 2 NH3(g) + SiH4(g) + HI(g) → SiIN(C(CH3)(NCH(CH3)2))(CH(CH3)2)* + 13 H2(g)", "rev-vdW-DF2": 2.83, "r²SCAN+rVV10": 3.45, "optB88-vdW": 2.74, "RPBE": 6.82, "range": "4.08 eV, 103% of their mean size (0.71 eV without RPBE)", "signs": "agree"}, "in_rev-vdW-DF2": {"bonded": "N to 1 Ni; Si to 3 Ni and 1 Si; I to 1 Ni", "bonds_to_the_slab_Å": {"N6–Ni(s)": [1.97], "Si18–Ni(s)": [2.17, 2.22, 2.56], "Si18–Si(s)": [2.77], "I19–Ni(s)": [2.57]}, "own_bonds_Å": {"C1–C5": 1.51, "C5–N6": 1.32, "N6–C7": 1.49, "C7–C9": 1.53, "C7–C13": 1.53, "C5–N17": 1.37, "N17–Si18": 1.78, "Si18–I19": 2.86, "N17–C20": 1.49, "C20–C22": 1.53, "C20–C26": 1.53}, "bader_charge_e": 0.27, "bader_charges_e": {"C1": 0.02, "C5": 1.0, "N6": -1.08, "C7": 0.32, "C9": 0.01, "C13": 0.02, "N17": -1.42, "Si18": 1.22, "I19": -0.31, "C20": 0.34, "C22": 0.01, "C26": 0.01}, "work_function_eV": {"clean": 4.96, "with_it": 3.91}, "d_band_centre_of_the_bonded_atoms_when_clean_eV": -1.56, "largest_move_of_a_slab_atom_Å": 0.55, "wavenumbers_cm-1": "34 40 49 63 73 81 94 95 112 127 138 158 174 191 198 208 219 234 250 274 307 332 342 395 406 417 456 471 494 561 586 697 777 860 863 897 899 912 927 932 991 1010 1040 1104 1116 1117 1141 1158 1164 1249 1268 1300 1327 1340 1349 1351 1361 1369 1371 1418 1420 1424 1428 1433 1439 1445 1446 1453 1460 1525 2659 2923 2930 2941 2947 2958 2968 2990 3000 3001 3007 3009 3012 3014 3020 3021 3146", "poses_and_their_eV_above_it_on_the_structures_mesh": [["N to 1 Ni; Si to 3 Ni and 1 Si; I to 1 Ni", 0.0], ["N to 1 Ni; Si to 3 Ni and 1 Si; I to 1 Ni", 0.05], ["N to 1 Ni; Si to 3 Ni and 1 Si", 0.14], ["N to 1 Ni; H to 1 Ni; Si to 3 Ni and 1 Si", 0.15]], "structure_Å": "C1 0.00 0.00 4.39; H2 -0.26 -1.06 4.51; H3 0.77 0.24 5.14; H4 -0.88 0.59 4.62; C5 0.53 0.27 3.01; N6 -0.03 1.08 2.14; C7 -1.26 1.86 2.48; H8 -1.48 2.40 1.52; C9 -2.50 1.00 2.72; H10 -3.40 1.64 2.62; H11 -2.58 0.21 1.95; H12 -2.54 0.52 3.70; C13 -1.01 2.97 3.50; H14 -0.15 3.58 3.19; H15 -0.82 2.60 4.52; H16 -1.90 3.62 3.54; N17 1.70 -0.35 2.66; Si18 2.46 0.28 1.17; I19 3.01 2.93 2.11; C20 2.28 -1.45 3.48; H21 2.00 -1.26 4.53; C22 1.70 -2.80 3.05; H23 2.06 -3.60 3.71; H24 2.00 -3.04 2.02; H25 0.60 -2.79 3.08; C26 3.81 -1.45 3.44; H27 4.19 -1.70 2.43; H28 4.19 -2.20 4.14; H29 4.22 -0.46 3.72; Ni(s) 0.69 1.32 0.32; Ni(s) 1.95 -0.33 -1.26; Si(s) 3.30 1.56 -1.13; Ni(s) 4.08 -0.53 -0.02; Ni(s) 2.34 3.48 -0.31"}, "run_times": ["a search for a fragment's poses with the learned potential PET-MAD (137 atoms): 4,140 s on 16 vCPUs (Intel Xeon).", "relaxations with a learned potential, and not DFT (137 atoms): 53 s on one shared H100.", "rev-vdW-DF2 relaxation of a slab, 5 runs (108 to 137 atoms): 70 to 1,397 s each on 16 vCPUs (AMD EPYC, Intel Xeon).", "rev-vdW-DF2 single point on a slab, with a search for lower electronic states, 3 runs (108 to 137 atoms): 65 to 739 s each on 16 vCPUs (AMD EPYC, Intel Xeon).", "r²SCAN+rVV10 single point on a slab, with a search for lower electronic states, 2 runs (108 to 137 atoms): 239 to 272 s each on 16 vCPUs (AMD EPYC).", "optB88-vdW single point on a slab, with a search for lower electronic states, 2 runs (108 to 137 atoms): 61 to 76 s each on 16 vCPUs (AMD EPYC).", "RPBE single point on a slab, with a search for lower electronic states, 2 runs (108 to 137 atoms): 55 to 70 s each on 16 vCPUs (AMD EPYC).", "rev-vdW-DF2 force constants of an adsorbate by finite differences in the DFT code, 5 runs (137 atoms): 1,002 to 1,386 s each on 16 vCPUs (AMD EPYC)."]}